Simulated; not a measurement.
{"formula": "KLiSO4", "space_group": "P6_3", "property": "Raman spectrum", "method": {"name": "harmonic modes at Γ, from force constants, Born charges and Raman tensors by perturbation theory in r²SCAN, with Placzek's formula for a powder's areas at 532 nm and 300 K, off resonance", "program": "The DFT code, with our own scripts for the modes, their symmetries and their areas", "known_error": "In our tests on 40 insulators, half of 110 measured Raman lines were met within 1.4%, and nine in ten within 7%; the line of largest area was the one that is measured strongest in 8 of 10 crystals (whose spectra we took from memory), and no efficiency was set against a measured one."}, "notes": ["Strongest means of largest area. Widths aren't calculated, and a narrow line may stand taller.", "Only a few kinds of bond are examined in naming a mode's motion, so it may also stretch others.", "Polar modes are given at their transverse frequencies, with only the Raman area that is scattered within about 15 cm⁻¹ of those. Their longitudinal and oblique waves scatter at other frequencies, and are left out of the lines, the total and the shares.", "Stability away from Γ wasn't calculated.", "The remaining notes are on the crystal's structure and ground state.", "The gap in r²SCAN is typically 20 to 30% too narrow, by our tests."], "structure": {"cell": {"a": 5.11, "c": 8.71}, "sites": [["K", "2a", 0, 0, 0], ["Li", "2b", "1/3", "2/3", 0.1871], ["S", "2b", "1/3", "2/3", 0.7983], ["O", "2b", "1/3", "2/3", 0.9683], ["O", "6c", 0.0574, 0.3946, 0.7432]], "relaxed_in": "r²SCAN", "starting_structure": "a measured one from the Crystallography Open Database"}, "values": {"lines_allowed_by_symmetry": 19, "strongest_line_cm-1": 1008, "strongest_line_percent_of_area": 55, "strongest_line_efficiency_1e-9_per_cm_per_sr": 55, "total_efficiency_1e-9_per_cm_per_sr": 99, "lines": [{"frequency_cm-1": 60, "symmetry": "E2", "area_percent_of_strongest": 3, "kinetic_energy_and_motion": "O 78%, S 17%"}, {"frequency_cm-1": 61, "symmetry": "E1", "area_percent_of_strongest": 7, "kinetic_energy_and_motion": "O 99%; turns SO₄ groups"}, {"frequency_cm-1": 105, "symmetry": "E2", "area_percent_of_strongest": "<1", "kinetic_energy_and_motion": "K 88%"}, {"frequency_cm-1": 128, "symmetry": "E1", "area_percent_of_strongest": "<1", "kinetic_energy_and_motion": "K 72%, O 19%"}, {"frequency_cm-1": 129, "symmetry": "E2", "area_percent_of_strongest": 5, "kinetic_energy_and_motion": "O 76%"}, {"frequency_cm-1": 131, "symmetry": "A", "area_percent_of_strongest": "<1", "kinetic_energy_and_motion": "K 72%, O 18%"}, {"frequency_cm-1": 216, "symmetry": "A", "area_percent_of_strongest": 5, "kinetic_energy_and_motion": "O 98%; turns SO₄ groups"}, {"frequency_cm-1": 402, "symmetry": "A", "area_percent_of_strongest": "<1", "kinetic_energy_and_motion": "Li 87%"}, {"frequency_cm-1": 409, "symmetry": "E2", "area_percent_of_strongest": 4, "kinetic_energy_and_motion": "Li 52%, O 47%"}, {"frequency_cm-1": 415, "symmetry": "E1", "area_percent_of_strongest": 6, "kinetic_energy_and_motion": "Li 56%, O 44%"}, {"frequency_cm-1": 471, "symmetry": "E2", "area_percent_of_strongest": 3, "kinetic_energy_and_motion": "O 61%, Li 37%; bends SO₄ groups"}, {"frequency_cm-1": 473, "symmetry": "E1", "area_percent_of_strongest": 6, "kinetic_energy_and_motion": "O 66%, Li 33%; bends SO₄ groups"}, {"frequency_cm-1": 617, "symmetry": "A", "area_percent_of_strongest": 8, "kinetic_energy_and_motion": "O 69%, S 26%; bends SO₄ groups"}, {"frequency_cm-1": 627, "symmetry": "E1", "area_percent_of_strongest": 4, "kinetic_energy_and_motion": "O 71%, S 23%; bends SO₄ groups"}, {"frequency_cm-1": 628, "symmetry": "E2", "area_percent_of_strongest": 10, "kinetic_energy_and_motion": "O 72%, S 23%; bends SO₄ groups"}, {"frequency_cm-1": 1008, "symmetry": "A", "area_percent_of_strongest": 100, "kinetic_energy_and_motion": "O 99%; stretches S–O symmetrically"}, {"frequency_cm-1": 1115, "symmetry": "E1", "area_percent_of_strongest": 4, "kinetic_energy_and_motion": "O 56%, S 44%; stretches S–O antisymmetrically"}, {"frequency_cm-1": 1116, "symmetry": "A", "area_percent_of_strongest": 4, "kinetic_energy_and_motion": "O 57%, S 43%; stretches S–O antisymmetrically"}, {"frequency_cm-1": 1116, "symmetry": "E2", "area_percent_of_strongest": 10, "kinetic_energy_and_motion": "O 56%, S 44%; stretches S–O antisymmetrically"}], "optical_modes_by_where_symmetry_allows_them": {"Raman": "7E2", "Raman and infrared": "6A + 6E1", "neither Raman nor infrared": "7B"}, "mean_electronic_permittivity": 2.19}, "ground_state": {"method": "r²SCAN", "program": "dft", "energy_above_hull_meV_per_atom": 0, "magnetic_order": "none"}, "notes_on_the_results": {"notes": ["In the vibration at 1008 cm⁻¹, with the largest move of an atom taken as 0.1 Å, the first-order changes of length include +0.08 to +0.10 Å for S–O (1.48 Å long), −0.10 to −0.07 Å for Li–O (1.91 to 1.92 Å long) and −0.06 to −0.01 Å for K–O (2.84 to 2.96 Å long, and changing most at 2.84).", "For the three strongest lines, the sites with at least 15% of the kinetic energy are: O2 (79%) and O1 (20%) in the A line at 1008 cm⁻¹; O2 (56%) and S (44%) in the E2 line at 1116 cm⁻¹; O2 (57%), S (23%) and O1 (15%) in the E2 line at 628 cm⁻¹. An element's sites are numbered in the structure's order."]}, "run_times": {"this_property": ["r²SCAN DFPT Γ-point phonons, permittivity and Born charges with their ground state (14 atoms, 75 k-points, further k-points of its own for the field's response): 23 s on 16 vCPUs (AMD EPYC).", "r²SCAN DFPT Raman tensors and χ⁽²⁾ with their ground state (14 atoms, 18 k-points, 48-point k-mesh for the density and further k-points of its own for the field's response): 22 s on 16 vCPUs (AMD EPYC).", "Together these used 12 vCPU-minutes."]}}